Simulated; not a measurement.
{"formula": "KVF3", "space_group": "Pm-3m", "property": "electronic permittivity and Born charges", "method": {"name": "HSE06 perturbation theory, with the ions held, on the structure from r²SCAN+U (U = 1 eV on V), in its magnetic order", "program": "dft", "known_error": "In our tests of HSE06 on 15 magnetic insulators, beside four in which it gave no value or didn't finish, the electronic permittivity was typically 6% from the measured one, and no crystal's mean error was much over 10%, except in two compounds of Eu, whose values were 20 and 51% too high."}, "notes": ["The indices and the reflectance, at normal incidence, hold well below the gap and above the vibrations, and the polarisability is by Clausius and Mossotti's relation.", "Tensors have x along a and y in the plane of a and b, and a Born tensor is that of the atom at its site's listed position, with a row for each direction of the field.", "The structure's stability wasn't tested in HSE06.", "The remaining notes are on the crystal's structure and ground state.", "In our tests on five chlorides and bromides, the gap in r²SCAN with a U was up to 1.5 eV too narrow. We have tested no fluoride, whose gap may be several eV too narrow.", "r²SCAN+U can choose the wrong magnetic order, or give one to a crystal that really has none."], "values": {"electronic_permittivity": 2.23, "refractive_index": 1.49, "principal_refractive_indices": [1.495, 1.495, 1.495], "birefringence": 0.0, "reflectance_below_the_gap": 0.039, "electronic_polarisability_Å3_per_formula_unit": 4.93, "electronic_permittivity_tensor": [[2.23, 0, 0], [0, 2.23, 0], [0, 0, 2.23]], "born_charges_e": [{"site": "K", "mean": 1.22}, {"site": "V", "mean": 2.12}, {"site": "F", "mean": -1.11, "tensor": [[-1.83, 0, 0], [0, -0.75, 0], [0, 0, -0.75]]}]}, "structure": {"cell": {"a": 4.138}, "sites": [["K", "1a", 0, 0, 0], ["V", "1b", 0.5, 0.5, 0.5], ["F", "3c", 0, 0.5, 0.5]], "relaxed_in": "r²SCAN+U (U = 1 eV on V)", "starting_structure": "a measured one from the Crystallography Open Database"}, "ground_state": {"method": "r²SCAN+U", "program": "dft", "energy_above_hull_meV_per_atom": 0, "magnetic_order": "antiferromagnetic"}, "run_times": {"this_property": ["HSE06 single point (10 atoms, 3×3×3 k-mesh, spin-polarised): 12 s on 16 vCPUs (Intel Xeon).", "HSE06 DFPT permittivity and Born charges with their ground state (10 atoms, 3×3×3 k-mesh, further k-points of its own for the field's response, spin-polarised): 1.9 min on 16 vCPUs (Intel Xeon).", "Together these used 34 vCPU-minutes."]}}